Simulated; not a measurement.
{"formula": "BaCu2Sb2", "space_group": "I4/mmm", "property": "surface energy and work function", "of": {"face": "(0 0 1)", "termination": "half a plane of Ba, with Sb at 1.48 Å beneath it as cut"}, "method": {"name": "r²SCAN on a slab", "program": "dft", "known_error": "In our r²SCAN tests, work functions were 0.2 eV too low on average and up to 0.7 (37 faces of 16 crystals), and five elements' mean surface energies within 21% of measurement; compounds' are untested."}, "notes": ["The surface stress is rough: in our test on one face of a metal, it went from 0.8 to 1.9 N/m with the mesh and the thickness.", "The cut leaves half of one plane on each side, and a face that ends in a whole plane can have very different values.", "The cut breaks 18.3 Ba–Cu (3.61 Å), 18.3 Ba–Sb (3.62 Å) and 4.6 Sb–Sb (2.95 Å) bonds per nm², for the two new faces together.", "The slab is bare and stoichiometric. A learned potential (PET-OMat) chose its cut and starting positions, from which r²SCAN relaxed it, with its middle held. A reconstruction may have been missed, and no other thickness was tried.", "The values leave out spin–orbit coupling."], "caution": "The crystal's structure or ground state is in some doubt; see the notes after the results.", "structure": {"cell": {"a": 4.67, "c": 32.666}, "sites": [["Ba", "2a", 0, 0, 0], ["Ba", "4e", 0, 0, 0.3349], ["Cu", "4e", 0, 0, 0.2074], ["Cu", "8g", 0, 0.5, 0.0843], ["Sb", "4d", 0, 0.5, 0.25], ["Sb", "4e", 0, 0, 0.1259], ["Sb", "4e", 0, 0, 0.4549]], "relaxed_in": "r²SCAN", "starting_structure": "a calculated one from the Materials Cloud three-dimensional crystals database, as copied in the data set Massive Atomic Diversity", "slab": {"atoms": 30, "thickness_A": 16.3, "surface_cell": {"a": 6.6, "b": 6.6, "gamma": 90.0}}}, "values": {"surface_energy_J_per_m2": 0.67, "work_function_eV": 2.44, "tensile_surface_stress_averaged_over_directions_N_per_m": 0.7, "outer_atoms_move_out_from_slab_middle_A": {"Ba": -0.43}}, "ground_state": {"method": "r²SCAN", "program": "dft", "energy_above_hull_meV_per_atom": 9, "magnetic_order": "none"}, "notes_on_the_results": {"notes": ["The remaining notes are on the crystal's structure and ground state.", "The crystal lies 9 meV per atom above another structure of this formula, one built by analogy with a form of BaNi₂As₂, in space group C2/m.", "Another structure of this formula, one from the Materials Project in space group P4/nmm, lies 6 meV per atom below the crystal."]}, "run_times": {"this_property": ["The learned potential PET-OMat, first guess at the structure, which DFT may not use (15 atoms): 11 s on 4 vCPUs (Intel Xeon).", "The learned potential PET-OMat, screening and relaxations of candidate slabs, 3 runs (at most 112 atoms): from 84 s (1 face) to 4.6 min (13 faces) on 16 vCPUs, summing to 7.6 min.", "r²SCAN relaxation in a fixed cell, 4 runs (cell with vacuum): from 87 s (30 atoms, 36 k-points, 5 steps) to 12 min (90 atoms, 12 k-points, 8 steps) on 16 vCPUs (Intel Xeon), summing to 20 min.", "r²SCAN single point, 8 runs: from 64 s (30 atoms, 81 k-points, cell with vacuum) to 6.2 min (90 atoms, 24 k-points, cell with vacuum) on 16 vCPUs (Intel Xeon), summing to 26 min.", "Together these used 14 vCPU-hours.", "These runs were for 4 cuts of its faces together."]}}